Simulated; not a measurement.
{"formula": "Y2Cu3AgGe4", "space_group": "P-4m2", "property": "electric field gradients and quadrupole couplings", "method": {"name": "r²SCAN", "program": "dft", "known_error": "In our tests on 74 crystals, 83 quadrupole couplings of various elements lay typically 10% from the measured ones, and within 25% four times in five, though small ones can be far off."}, "notes": ["The gradients are for atoms at rest. Vzz is the tensor's principal value of largest size. A coupling is the size of eQVzz/h, for the isotope's tabulated quadrupole moment Q (Stone, IAEA, INDC(NDS)-0833, 2021). A site's number counts its element's sites in the structure's order."], "caution": "Some of these results are doubtful; see the notes after them.", "structure": {"cell": {"a": 4.121, "c": 10.309}, "sites": [["Y", "2g", 0, 0.5, 0.2539], ["Cu", "1a", 0, 0, 0], ["Cu", "2g", 0, 0.5, 0.629], ["Ag", "1b", 0.5, 0.5, 0], ["Ge", "1c", 0.5, 0.5, 0.5], ["Ge", "1d", 0, 0, 0.5], ["Ge", "2g", 0, 0.5, 0.8553]], "relaxed_in": "r²SCAN", "starting_structure": "a calculated one from the Alexandria database"}, "values": {"sites": {"Y": {"Vzz_1e21_V_per_m2": 3.34, "asymmetry": 0.03}, "Cu1": {"Vzz_1e21_V_per_m2": -0.2, "asymmetry": 0.0, "Vzz_axis": "along c", "isotope": "63Cu", "quadrupole_coupling_size_MHz": 1.09, "highest_NQR_line_MHz": 0.544}, "Cu2": {"Vzz_1e21_V_per_m2": -0.88, "asymmetry": 0.03, "Vzz_axis": "along c (towards a neighbouring Ge)", "isotope": "63Cu", "quadrupole_coupling_size_MHz": 4.69, "highest_NQR_line_MHz": 2.34}, "Ag": {"Vzz_1e21_V_per_m2": -1.45, "asymmetry": 0.0}, "Ge1": {"Vzz_1e21_V_per_m2": -10.7, "asymmetry": 0.0, "isotope": "73Ge", "quadrupole_coupling_size_MHz": 50.8, "highest_NQR_line_MHz": 8.47}, "Ge2": {"Vzz_1e21_V_per_m2": -10.9, "asymmetry": 0.0, "isotope": "73Ge", "quadrupole_coupling_size_MHz": 51.8, "highest_NQR_line_MHz": 8.63}, "Ge3": {"Vzz_1e21_V_per_m2": -0.57, "asymmetry": 0.62, "isotope": "73Ge", "quadrupole_coupling_size_MHz": 2.72, "highest_NQR_line_MHz": 0.438}}}, "ground_state": {"method": "r²SCAN", "program": "dft", "energy_above_hull_meV_per_atom": 74, "magnetic_order": "none"}, "notes_on_the_results": {"notes": ["At Cu1, a coarser mesh of k-points changes the gradient by 7%.", "At Cu2, a coarser mesh of k-points changes the gradient by 5%.", "By Löwdin's projections, Cu1's d orbitals hold 9.72 electrons, and dxy + dx²−y² − (dxz + dyz)/2 − dz² is +0.03, with z along the axis of Vzz; Cu2's d orbitals hold 9.68 electrons, and dxy + dx²−y² − (dxz + dyz)/2 − dz² is +0.01, with z along the axis of Vzz. These counts move charge from anions to cations, so they compare only between sites with like neighbours, and to about 0.03 electron. A positive imbalance makes Vzz more positive, but uneven p orbitals, which aren't counted, often outweigh it.", "At Y, Ag, Ge1, Ge2 and Ge3, a coarser mesh of k-points may change the gradient by up to a quarter, or by 0.04 × 10²¹ V/m² where it is small."]}, "run_times": {"this_property": ["r²SCAN single point with electric field gradients (10 atoms, 2,250 k-points): 35 s on 16 vCPUs (AMD EPYC).", "r²SCAN single point with electric field gradients (10 atoms, 1,024 k-points): 79 s on 4 vCPUs (Intel Xeon).", "r²SCAN single point (10 atoms, 486 k-points): 57 s on 4 vCPUs (Intel Xeon).", "Together these used 18 vCPU-minutes."]}}